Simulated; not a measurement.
{"property": "hyperfine couplings of a paramagnetic defect, as ESR and ENDOR would see them", "host": "silicon", "formula": "Si", "defect": "Au on a site of Si next to an interstitial Mn", "symbol": "Au_Si–Mn_i", "charge": -1, "spin_S": "5/2", "method": "Every coupling is calculated by DFT, and not measured, in the plane-wave PAW program VASP 6.6.1 (a patched build), with the tensors as in Szász, Hornos, Marsman and Gali (Phys. Rev. B 88, 075202). Each is under its method's name: the screened hybrid HSE06; DD-PBE0, an unscreened hybrid with a share of 1/ε∞ = 0.089 of exact exchange (with ε∞ from HSE06 in our DFT code); the meta-GGA r²SCAN; or the GGA PBEsol. With less exact exchange a trapped carrier tends to spread further. The cell has 216 sites, on r²SCAN's lattice from our DFT code, with the Γ point alone, a cutoff of 400 eV and the PAW files Au, Mn_pv and Si_GW. The starting structure and the spin came from an earlier search over sites, shapes and spins, in r²SCAN and HSE06 in our DFT code. HSE06 relaxed it at that spin, aiming at forces under 0.05 eV/Å. Each method was then made self-consistent at that one structure and spin, from HSE06's orbitals. To show the one k-point's error, which is probably smaller in the hybrids, PBEsol was also run on a 2×2×2 Monkhorst–Pack mesh. The contact term includes VASP's perturbative term for the core's polarisation at Au and Mn, which VASP finds with a GGA's potential in every method. It leaves out the frozen core's polarisation at Si. No quadrupole coupling is given for Au, as the field gradient there depends too much on the PAW file or on spin–orbit coupling. No zero-field splitting is given, since this method can't give one for spins on heavier atoms or on separate anions. The calculation is scalar-relativistic, with no spin–orbit coupling, and so has no g shift and no orbital term. It has no vibrations either. Nuclear spins, moments and abundances are from EasySpin's table, after Stone (IAEA INDC(NDS)-0658 and 0650).", "lab_check": "For transition-metal guests' own nuclei, the method missed its check against 28 measured couplings: HSE06's median error in a coupling's size was 39%, with 8 within 30%. DD-PBE0's was 39%, r²SCAN's 51% and PBEsol's 48%. Even the 16 d³ and d⁵ ions of V to Fe, which have little orbital moment, were all too small in size in HSE06, by 30 to 57%. The 5 d⁷ and d⁸ ions of Co, Ni and Cu, whose orbital term is left out, were all too large, by 15 to 216%. For nuclei other than transition-metal guests' own, the method passed its check against 73 measured couplings of 45 centres: HSE06's median error in a coupling's size was 7%, with 65 within 30%. DD-PBE0's was 7%, r²SCAN's 10% and PBEsol's 19%. HSE06's median error in 16 measured quadrupole couplings' sizes was 8%, and 58 of 71 centres had the point group of their source's model. Signs weren't checked, and many of the measured values were read from abstracts or from others' tables. Another 8 measured centres have no finished calculation.", "known_error": "In tests in HSE06 on a few centres, the largest coupling of the atom with the most spin changed by up to 7% in a cell twice as large (5 centres, in SiC, AlN, Si₃N₄ and HfO₂), by up to 3% with a higher cutoff and finer grids (9 centres), and by under 1% when relaxed further (10). In the first two of those tests, weaker couplings changed by up to 11% and 6%. All of those were at the Γ point. For five more centres in smaller cells of InGaZnO₄, In₂O₃ and ZnO, three of them at a mean-value point, the higher cutoff and finer grids changed none by over 4%. In narrower gaps the spin reaches further, and the errors are larger: for Se⁺ in Si, in PBEsol, 512 sites on a mesh changed the nearest Si's coupling by about 20%, and a weaker one by over a factor of two. Each PAW file was tested on a few small radicals or free ions, against all-electron X2C in PySCF in the same functional, with the coupling's operator by our own code. Each isotope below has VASP's error in a for the worst test with s-like spin, and for the worst with pure p or d spin, whose a comes from polarisation alone, where there was such a test. Those errors are percentages of the all-electron HSE06 value, and a positive one lies on the side away from zero. With p or d spin, much of r²SCAN's and PBEsol's difference from HSE06 in a is this error in the core's treatment, so b and the atoms' spins compare the functionals more fairly. The field gradients weren't tested in that way. Quadrupole couplings of B, Zn, Ga, Ge and In may be somewhat off. Searching 61 defects again, with three times the random moves, found a lower state at 7 of their 183 stable charges (4%).", "definitions": "Couplings are for H = S·A·I, with the state's whole spin S, and include the sign of the isotope's magnetic moment. The isotropic part a is the contact term. The axial part b is half of the dipolar principal value of largest size, so an axial tensor has a + 2b along its axis and a − b across it. At g = 2, 28.0 MHz splits a line by 1 mT. Vzz is the electric field gradient's principal value of largest size, and η is |Vxx − Vyy|/|Vzz|. In the methods other than HSE06, b and Vzz are from the principal values whose axes lie nearest to HSE06's. An atom's spin is the net spin, in electrons, of all the space that is nearer to it than to any other atom, so a vacancy's is shared among its neighbours. The parts by angular momentum are those within its PAW sphere, which misses much of a diffuse orbital and can take in some of a neighbour's. Places are in Å from the defect's middle. They and the axes are in the Cartesian frame of the primitive cell below. A small v is a vacancy.", "notes": ["In PBEsol a level is partly filled, or a filled one lies above an empty one, so there the state isn't a gapped ground state at this spin.", "In PBEsol the largest coupling of the atom with the most spin differs between the one k-point and the mesh by 46% of the larger, so the other methods' values may be rough too.", "Spin lies in the d shell of Mn. Except in high-spin d⁵ and octahedral d³, the missing orbital term can change its couplings by up to a factor of three, or even their sign."], "structure_in_HSE06": {"in_words": "One Au lies on a 4-fold site of Si, with 4 Si at 2.33 to 2.43 Å and 1 Mn at 2.52 Å. One Mn lies between the sites, with 9 Si at 2.50 to 2.76 Å and 1 Au at 2.52 Å. Those two atoms are 2.52 Å apart.", "atoms_as_element_x_y_z_spin": ["Au -0.73 0.73 -0.73 0.04", "Mn 0.73 -0.73 0.73 4.17", "Si -2.08 2.06 -2.06 -0.01", "Si 0.72 -0.73 -2.03 0.05", "Si -2.04 -0.72 0.72 0.05", "Si 0.72 2.03 0.73 0.05", "Si 2.14 0.76 2.15 0.06", "Si 2.14 -2.15 -0.76 0.06", "Si -0.77 -2.15 2.15 0.06", "Si 3.45 -0.72 0.72 0.03", "Si 0.71 -0.72 3.46 0.03", "Si 0.71 -3.46 0.72 0.03"]}, "spin_on_all_atoms_by_element": {"HSE06": {"Au": 0.04, "Mn": 4.17, "Si": 0.79}, "DD-PBE0": {"Au": 0.07, "Mn": 3.76, "Si": 1.17}, "r²SCAN": {"Au": 0.06, "Mn": 3.84, "Si": 1.1}, "PBEsol": {"Au": 0.07, "Mn": 3.18, "Si": 1.75}, "PBEsol on the mesh": {"Au": 0.08, "Mn": 3.43, "Si": 1.49}}, "isotopes": {"⁵⁵Mn": {"I": "5/2", "γ/2π_MHz/T": 10.529, "Q_barn": 0.33, "natural_abundance_percent": 100.0, "tests_on_radicals": {"with pure d spin": {"all_electron_a_in_HSE06_MHz": -291, "VASP's_error_percent": {"HSE06": -9, "r²SCAN": 13, "PBEsol": 0}}}}, "¹⁹⁷Au": {"I": "3/2", "γ/2π_MHz/T": 0.741, "Q_barn": 0.547, "natural_abundance_percent": 100.0, "tests_on_radicals": {"with pure d spin": {"all_electron_a_in_HSE06_MHz": -179, "VASP's_error_percent": {"HSE06": -9, "PBEsol": 14}}, "with s-like spin": {"all_electron_a_in_HSE06_MHz": 2786, "VASP's_error_percent": {"HSE06": 5, "r²SCAN": 8, "PBEsol": 12}}, "VASP's_error_in_b_in_HSE06_percent": 25}}, "²⁹Si": {"I": "1/2", "γ/2π_MHz/T": -8.465, "natural_abundance_percent": 4.6832, "tests_on_radicals": {"with s-like spin": {"all_electron_a_in_HSE06_MHz": -416, "VASP's_error_percent": {"HSE06": 1, "r²SCAN": -5, "PBEsol": 2}}, "with pure p spin": {"all_electron_a_in_HSE06_MHz": -145, "VASP's_error_percent": {"HSE06": 3, "r²SCAN": -15, "PBEsol": 8}}, "VASP's_error_in_b_in_HSE06_percent": -1}}}, "about_the_shells": "No symmetry was imposed on the runs. The approximate point group has those of the crystal's operations that keep the nearby atoms within 0.07 Å (0.2 Å in a flexible network, if its bonds match), and the main spins and their couplings within 15%, in HSE06 or on a mesh if one was run. Spins and tensors are averaged over it, since the supercell and its k-point often have less symmetry than the defect. Where they split like nuclei by more than that, the group found is too low. A shell is the nuclei of one element that lie about as far from the defect's middle and whose principal values match within about 5% of the largest, by symmetry or by chance. Its values are their mean, and its place, neighbours and axis are those of one of them. Only the defect's own atoms, those with the most spin and the most strongly coupled are given, and none that lies nearly as close to the defect's image in the next cell. The values are for one frozen structure, whose spin can be gathered on fewer atoms than ESR finds. A real centre that hops or tunnels between like distortions shows their average, and one on another of the host's sites may differ.", "approximate_point_group": "C3v", "shells": [{"nucleus": "⁵⁵Mn", "count": 1, "role": "the defect's own and the one with the most spin in HSE06", "caution": "Some of these results are doubtful; see the notes after them.", "place_Å": "0.73 -0.73 0.73", "neighbours": "9 Si at 2.50 to 2.76 Å and 1 Au at 2.52 Å", "spin_on_each_atom": {"HSE06": 4.169, "DD-PBE0": 3.763, "r²SCAN": 3.84, "PBEsol": 3.184, "PBEsol on the mesh": 3.434}, "spin_in_its_sphere_in_HSE06": {"s": 0.041, "p": 0.035, "d": 3.964}, "isotropic_a_MHz": {"HSE06": -43.4, "DD-PBE0": -20.8, "r²SCAN": 14.8, "PBEsol": -4.81, "PBEsol on the mesh": -19.7}, "core's_part_of_a_in_HSE06_MHz": -203, "axial_b_MHz": {"HSE06": -0.81, "DD-PBE0": -3.28, "r²SCAN": -2.61, "PBEsol": -5.07, "PBEsol on the mesh": -3.93}, "principal_values_in_HSE06_MHz": [-45.1, -42.6, -42.6], "axis_of_b_in_HSE06": "0.58 -0.58 0.58", "quadrupole_coupling_eQVzz/h_MHz": {"HSE06": -32.3, "DD-PBE0": -36.3, "r²SCAN": -34.1, "PBEsol": -31.4, "PBEsol on the mesh": -36.6}, "η_in_HSE06": 0.0, "notes_on_the_results": {"caution": ["Between the one k-point and the mesh, PBEsol differs by over a third in this shell's largest hyperfine coupling, so every method is rough there."]}}, {"nucleus": "¹⁹⁷Au", "count": 1, "role": "the defect's own", "place_Å": "-0.73 0.73 -0.73", "from_the_nearest_atom_with_the_most_spin_Å": 2.52, "neighbours": "4 Si at 2.33 to 2.43 Å and 1 Mn at 2.52 Å", "spin_on_each_atom": {"HSE06": 0.041, "DD-PBE0": 0.068, "r²SCAN": 0.055, "PBEsol": 0.066, "PBEsol on the mesh": 0.078}, "spin_in_its_sphere_in_HSE06": {"p": 0.004, "d": 0.018}, "isotropic_a_MHz": {"HSE06": -0.25, "DD-PBE0": 1.79, "r²SCAN": 2.0, "PBEsol": 5.13, "PBEsol on the mesh": 1.89}, "core's_part_of_a_in_HSE06_MHz": -0.64, "axial_b_MHz": {"HSE06": -0.76, "DD-PBE0": -0.86, "r²SCAN": -0.96, "PBEsol": -0.6, "PBEsol on the mesh": -0.8}, "principal_values_in_HSE06_MHz": [-1.77, 0.52, 0.52], "axis_of_b_in_HSE06": "0.58 -0.58 0.58"}, {"nucleus": "²⁹Si", "count": 3, "place_Å": "3.51 -3.52 -2.04", "from_the_nearest_atom_with_the_most_spin_Å": 4.82, "neighbours": "4 Si at 2.32 to 2.36 Å", "spin_on_each_atom": {"HSE06": 0.033, "DD-PBE0": 0.043, "r²SCAN": 0.044, "PBEsol": 0.05, "PBEsol on the mesh": 0.048}, "spin_in_its_sphere_in_HSE06": {"s": 0.005, "p": 0.012, "d": 0.001}, "isotropic_a_MHz": {"HSE06": -9.51, "DD-PBE0": -11.6, "r²SCAN": -13.1, "PBEsol": -12.7, "PBEsol on the mesh": -11.7}, "axial_b_MHz": {"HSE06": -0.97, "DD-PBE0": -1.21, "r²SCAN": -1.23, "PBEsol": -1.26, "PBEsol on the mesh": -1.2}, "principal_values_in_HSE06_MHz": [-11.5, -8.58, -8.49], "axis_of_b_in_HSE06": "-0.57 0.57 0.58"}, {"nucleus": "²⁹Si", "count": 3, "caution": "Some of these results are doubtful; see the notes after them.", "place_Å": "0.72 -0.73 -2.03", "from_the_nearest_atom_with_the_most_spin_Å": 2.76, "neighbours": "3 Si at 2.33 to 2.39 Å, 1 Au at 2.43 Å and 1 Mn at 2.76 Å", "spin_on_each_atom": {"HSE06": 0.049, "DD-PBE0": 0.072, "r²SCAN": 0.068, "PBEsol": 0.072, "PBEsol on the mesh": 0.077}, "spin_in_its_sphere_in_HSE06": {"s": 0.003, "p": 0.014, "d": 0.003}, "isotropic_a_MHz": {"HSE06": -6.3, "DD-PBE0": -6.35, "r²SCAN": -6.15, "PBEsol": -1.78, "PBEsol on the mesh": -7.58}, "axial_b_MHz": {"HSE06": -1.24, "DD-PBE0": -1.71, "r²SCAN": -1.71, "PBEsol": -1.88, "PBEsol on the mesh": -1.65}, "principal_values_in_HSE06_MHz": [-8.79, -5.33, -4.79], "axis_of_b_in_HSE06": "0.71 -0.71 -0.02", "notes_on_the_results": {"caution": ["Between the one k-point and the mesh, PBEsol differs by over a third in this shell's largest hyperfine coupling, so every method is rough there."]}}, {"nucleus": "²⁹Si", "count": 3, "place_Å": "2.14 -2.15 -0.76", "from_the_nearest_atom_with_the_most_spin_Å": 2.5, "neighbours": "4 Si at 2.32 to 2.44 Å and 1 Mn at 2.50 Å", "spin_on_each_atom": {"HSE06": 0.058, "DD-PBE0": 0.083, "r²SCAN": 0.077, "PBEsol": 0.112, "PBEsol on the mesh": 0.102}, "spin_in_its_sphere_in_HSE06": {"s": -0.002, "p": 0.01, "d": 0.008}, "isotropic_a_MHz": {"HSE06": 3.41, "DD-PBE0": 3.38, "r²SCAN": 2.15, "PBEsol": 2.19, "PBEsol on the mesh": 1.22}, "axial_b_MHz": {"HSE06": 1.01, "DD-PBE0": 1.2, "r²SCAN": 1.28, "PBEsol": 1.32, "PBEsol on the mesh": 1.15}, "principal_values_in_HSE06_MHz": [5.43, 2.59, 2.21], "axis_of_b_in_HSE06": "0.62 -0.62 -0.48"}, {"nucleus": "²⁹Si", "count": 3, "place_Å": "0.71 -3.46 0.72", "from_the_nearest_atom_with_the_most_spin_Å": 2.73, "neighbours": "4 Si at 2.36 to 2.44 Å and 1 Mn at 2.73 Å", "spin_on_each_atom": {"HSE06": 0.029, "DD-PBE0": 0.037, "r²SCAN": 0.036, "PBEsol": 0.045, "PBEsol on the mesh": 0.046}, "spin_in_its_sphere_in_HSE06": {"s": 0.002, "p": 0.007, "d": 0.002}, "isotropic_a_MHz": {"HSE06": -2.91, "DD-PBE0": -1.73, "r²SCAN": -2.05, "PBEsol": -0.95, "PBEsol on the mesh": -1.81}, "axial_b_MHz": {"HSE06": -1.03, "DD-PBE0": -1.21, "r²SCAN": -1.26, "PBEsol": -1.24, "PBEsol on the mesh": -1.21}, "principal_values_in_HSE06_MHz": [-4.97, -2.0, -1.75], "axis_of_b_in_HSE06": "0.71 0.00 -0.71"}, {"nucleus": "²⁹Si", "count": 1, "place_Å": "-2.08 2.06 -2.06", "from_the_nearest_atom_with_the_most_spin_Å": 4.84, "neighbours": "3 Si at 2.32 Å and 1 Au at 2.33 Å", "spin_on_each_atom": {"HSE06": -0.012, "DD-PBE0": -0.001, "r²SCAN": -0.011, "PBEsol": 0.009, "PBEsol on the mesh": 0.005}, "spin_in_its_sphere_in_HSE06": {"s": -0.002, "p": -0.005, "d": 0.001}, "isotropic_a_MHz": {"HSE06": 4.16, "DD-PBE0": 3.18, "r²SCAN": 4.07, "PBEsol": 2.37, "PBEsol on the mesh": 2.49}, "axial_b_MHz": {"HSE06": 0.13, "DD-PBE0": -0.15, "r²SCAN": 0.03, "PBEsol": -0.45, "PBEsol on the mesh": -0.18}, "principal_values_in_HSE06_MHz": [4.42, 4.04, 4.04], "axis_of_b_in_HSE06": "0.58 -0.58 0.58"}, {"nucleus": "²⁹Si", "count": 3, "place_Å": "4.79 0.65 -0.65", "from_the_nearest_atom_with_the_most_spin_Å": 4.51, "neighbours": "4 Si at 2.36 Å", "spin_on_each_atom": {"HSE06": 0.006, "DD-PBE0": 0.007, "r²SCAN": 0.007, "PBEsol": 0.01, "PBEsol on the mesh": 0.009}, "spin_in_its_sphere_in_HSE06": {"s": 0.001, "p": 0.001, "d": 0.001}, "isotropic_a_MHz": {"HSE06": -1.75, "DD-PBE0": -2.32, "r²SCAN": -2.44, "PBEsol": -3.25, "PBEsol on the mesh": -2.67}, "axial_b_MHz": {"HSE06": -0.21, "DD-PBE0": -0.2, "r²SCAN": -0.19, "PBEsol": -0.17, "PBEsol on the mesh": -0.19}, "principal_values_in_HSE06_MHz": [-2.18, -1.59, -1.49], "axis_of_b_in_HSE06": "0.80 0.43 -0.43"}], "agreement_between_methods": {"about": "Each is against HSE06. The overlap is 1 − Σ|s − s′|/Σ(|s| + |s′|) over all atoms, and is 1 where their spins are the same. The counts and the mean are over the shells above that have a principal value of 5 MHz or more in HSE06, and the mean is of the changes' sizes, in the principal value whose axis lies nearest to that of HSE06's largest.", "DD-PBE0": {"overlap_of_the_atoms'_spins": 0.92, "shells_with_the_same_sign_of_a": "4 of 4", "same_strongest_shell": true, "mean_change_in_the_largest_principal_value_percent": 20}, "r²SCAN": {"overlap_of_the_atoms'_spins": 0.93, "shells_with_the_same_sign_of_a": "3 of 4", "same_strongest_shell": true, "mean_change_in_the_largest_principal_value_percent": 45}, "PBEsol": {"overlap_of_the_atoms'_spins": 0.8, "shells_with_the_same_sign_of_a": "4 of 4", "same_strongest_shell": false, "mean_change_in_the_largest_principal_value_percent": 37}}, "host_crystal": {"space_group": "Fd-3m", "primitive_cell_Å": ["0.0000 2.7221 -2.7221", "-2.7221 -2.7221 0.0000", "0.0000 2.7221 2.7221"], "supercell_matrix": [[-3, -6, -3], [-3, 0, 3], [-3, 0, -3]], "nearest_image_Å": 16.3}, "run_times": ["a rough start in PBEsol or PBEsol+U, an HSE06 relaxation, and the couplings in HSE06 and then in the three other methods, and in PBEsol on a mesh, in VASP (217 atoms): 18,185 s on 32 vCPUs (Intel Xeon)."]}